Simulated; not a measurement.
{"formula": "YAlTeO6", "space_group": "P-31c", "property": "Seebeck coefficient against doping and temperature", "of": {"carriers": "holes"}, "method": {"name": "Boltzmann equation at a constant relaxation time, on HSE06's bands with spin–orbit coupling", "program": "The DFT code and BoltzTraP2 26.3.1", "known_error": "In our only tests with gaps over 1 eV in r²SCAN, on three oxides and TiCoSb, whose gaps reach 2.2 eV, it fell short of all 14 measured coefficients, typically by a third. Our tests had bands that were fitted to HSE06's levels at fewer k-points. Our checks add no k-points between the lines that a note describes, so a value can occasionally be off by several times what they show, above all where many bands cross near an edge, as in a supercell."}, "notes": ["Each mass is that of one parabolic band with as many holes and the same conductivity or Seebeck coefficient.", "The values without an axis are for grains of all orientations side by side.", "While one sign of carrier conducts, the coefficient depends on how the relaxation time changes with energy, and not on its length. The second set of values has scattering in proportion to the density of states, which in doped crystals missed measurements by more, nearly always falling short, and sometimes had the wrong sign.", "Doping only moves the Fermi level in the static crystal's bands, which is crude at 10²¹ per cm³. Phonon drag and polarons are left out, and whether the crystal can be so doped or so heated isn't calculated.", "The remaining notes are on the crystal's structure and ground state.", "The gap in r²SCAN is typically 20 to 30% too narrow, by our tests."], "caution": "Some of these results are doubtful; see the notes after them.", "values": {"net_doping_per_cm3": [1e+18, 1e+19, 1e+20, 1e+21], "seebeck_coefficient_microvolt_per_K": {"300 K": [764, 566, 367, 171], "600 K": [840, 642, 444, 248], "900 K": [888, 689, 491, 294]}, "seebeck_coefficient_with_scattering_by_density_of_states_microvolt_per_K": {"300 K": [737, 539, 340, 138], "600 K": [806, 608, 409, 213], "900 K": [861, 662, 464, 269]}, "seebeck_coefficient_by_axis_microvolt_per_K": {"a": {"300 K": [766, 567, 369, 172], "600 K": [840, 642, 443, 248], "900 K": [890, 691, 493, 297]}, "c": {"300 K": [762, 564, 366, 170], "600 K": [840, 642, 444, 249], "900 K": [885, 687, 489, 292]}}, "conductivity_over_relaxation_time_1e18_per_ohm_m_s": {"300 K": [0.0077, 0.077, 0.76, 7.0], "600 K": [0.005, 0.05, 0.49, 4.7], "900 K": [0.0038, 0.038, 0.38, 3.6]}, "conductivity_over_relaxation_time_by_axis_1e18_per_ohm_m_s": {"a": {"300 K": [0.0053, 0.053, 0.53, 4.9], "600 K": [0.0035, 0.035, 0.35, 3.3], "900 K": [0.0027, 0.027, 0.27, 2.6]}, "c": {"300 K": [0.012, 0.12, 1.2, 11], "600 K": [0.008, 0.08, 0.79, 7.4], "900 K": [0.0061, 0.061, 0.6, 5.8]}}, "fermi_level_below_the_valence_band_top_eV": {"300 K": [-0.18, -0.12, -0.06, 0.01], "600 K": [-0.41, -0.29, -0.17, -0.05], "900 K": [-0.66, -0.48, -0.31, -0.12]}, "conductivity_mass_in_electron_masses": {"300 K": [3.7, 3.7, 3.7, 4.0], "600 K": [5.7, 5.7, 5.7, 6.1], "900 K": [7.4, 7.4, 7.4, 7.7]}, "seebeck_mass_in_electron_masses": {"300 K": [8.1, 8.1, 8.0, 7.4], "600 K": [7.3, 7.3, 7.3, 7.2], "900 K": [7.0, 7.0, 7.0, 7.0]}, "highest_power_factor_over_relaxation_time_1e10_W_per_m_K2_s": {"300 K": 20, "600 K": 29, "900 K": 32}, "doping_at_that_power_factor_per_cm3": {"300 K": 9e+20, "600 K": 1e+21, "900 K": 1e+21}, "seebeck_coefficient_at_that_power_factor_microvolt_per_K": {"300 K": 184, "600 K": 248, "900 K": 294}, "gap_of_these_bands_eV": 5.64}, "structure": {"cell": {"a": 5.017, "c": 9.79}, "sites": [["Y", "2b", 0, 0, 0], ["Al", "2c", "1/3", "2/3", 0.25], ["Te", "2d", "2/3", "1/3", 0.25], ["O", "12i", 0.002, 0.3666, 0.1421]], "relaxed_in": "r²SCAN", "starting_structure": "a calculated one from the Alexandria database"}, "ground_state": {"method": "r²SCAN", "program": "dft", "energy_above_hull_meV_per_atom": 0, "magnetic_order": "none"}, "notes_on_the_results": {"notes": ["HSE06's levels were calculated at every k-point. A rough fit to them, from r²SCAN's bands, served only to choose the first of those k-points.", "The bands have a gap of 5.64 eV, against a gap of 4.49 eV in r²SCAN with spin–orbit coupling.", "Within 0.3 eV of their top, the valence bands have maxima at a point near k = (0.2, 0.19, 0.06) (one valley), at a point near k = (0.13, 0.13, 0.22) (6 valleys, 0.10 eV lower), at L (3 valleys, 0.12 eV lower), at a point near k = (0.67, −0.33, 0.39) (2 valleys, 0.14 eV lower) and further off at other points. Here k is in the reciprocal axes of the conventional cell. Valleys with a barrier of under 15 meV between them count as one. Where two bands cross, the interpolation can make the crossing look like a valley.", "The sums count the calculated bands' states within 1.2 eV of the band edges, with BoltzTraP2's limit on the Fermi function's argument (fd._FD_XMAX) set to 60. For the second set, our script finds the mean squared velocity at each energy in bins of 0.005 meV, on up to eight randomly shifted k-meshes.", "BoltzTraP2 interpolated the bands from 321 k-points that symmetry leaves distinct, and misses further points near the edges by about 3 meV. The crystal's lattice planes lie up to 9.8 Å apart, so each k-point near a band edge was put on a line of 16 across the zone, at right angles to those planes. As a check, the sums were repeated with lines of half as many, and with a Fourier series that is smoother from one line to the next, each time with other random shifts. That changes the given tables of Seebeck coefficients and conductivities by 4% or less, with a coefficient's size taken as at least 86 μV/K and at most 500.", "The highest power factor is sought among the dopings of 10¹⁷ to 10²¹ per cm³ that give the coefficient the carriers' own sign, and leave the Fermi level within 0.5 eV of the gap. At 600 and 900 K it is still rising at one of those limits."]}, "run_times": {"this_property": ["r²SCAN+SOC single point with band energies, 4 runs (18 atoms, 48 k-points): from 7 s (bands at 8 k-points) to 26 s (bands at 88 k-points) on 16 vCPUs (AMD EPYC), summing to 58 s.", "Gaussian-process model of a hybrid's correction to the bands, 3 runs: 1 to 2 s each on 4 vCPUs (AMD EPYC), summing to 4 s.", "HSE06+SOC single point with band energies, 3 runs (18 atoms, 32 k-points, light settings): from 1.7 min to 2.2 min (both of those: bands at 9 k-points) on 16 vCPUs (AMD EPYC), summing to 6.0 min.", "HSE06+SOC single point with band energies, 6 runs (18 atoms, 32 k-points, light settings): from 8.7 min to 15 min (both of those: bands at 59 k-points) on 16 vCPUs (Intel Xeon), summing to 66 min.", "BoltzTraP2, band interpolation and Boltzmann transport, 3 runs (18 atoms, 16 bands): from 46 s (165 irreducible k-points) to 50 s (321 irreducible k-points) on 4 vCPUs (AMD EPYC), summing to 2.4 min.", "BoltzTraP2, band interpolation and search for valleys (18 atoms, 16 bands, 85 irreducible k-points): 4 s on 4 vCPUs (AMD EPYC).", "Together these used 20 vCPU-hours."]}}